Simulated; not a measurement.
{"formula": "BaGaIrO6", "space_group": "P312", "property": "band gap", "method": {"name": "HSE06, without phonons or spin–orbit coupling", "program": "The DFT code (and the DFT code for the ground state's spin–orbit coupling)", "known_error": "In our one test on a magnet of a 4d or 5d metal HSE06's gap was about 2 eV wider than the measured one, and in 44 magnetic insulators of 3d metals it missed by 0.7 eV on average."}, "notes": ["Whether the gap is direct is judged in the zone of the magnetic cell, which is 4 times as large as the crystal's primitive cell and folds its bands.", "Spin–orbit coupling, which is left out, may change this gap.", "An atomic sphere holds only a third to three quarters of a 4d or 5d ion's spin.", "The remaining notes are on the crystal's structure and ground state.", "The magnetic orders were compared without spin–orbit coupling, which is strong on Ir, and can change which is lowest.", "r²SCAN can choose the wrong magnetic order, or give one to a crystal that really has none."], "caution": "Some of these results are doubtful; see the notes after them.", "values": {"band_gap_eV": 1.52, "gap_type": "direct", "least_direct_gap_eV": 1.52, "band_gap_with_spin_orbit_eV": null, "sizes_of_the_largest_moments_within_atomic_spheres_μB": {"Ir": 0.71, "O": 0.2}}, "structure": {"cell": {"a": 5.2, "c": 5.69}, "sites": [["Ba", "1a", 0, 0, 0], ["Ga", "1d", "1/3", "2/3", 0.5], ["Ir", "1f", "2/3", "1/3", 0.5], ["O", "6l", 0.3986, 0.0117, 0.6914]], "relaxed_in": "r²SCAN", "starting_structure": "a calculated one from the Alexandria database"}, "ground_state": {"method": "r²SCAN", "program": "The DFT code, and the DFT code for spin–orbit coupling, in r²SCAN's locally collinear form", "energy_above_hull_meV_per_atom": 83, "band_gap_eV": 0.42, "band_gap_with_spin_orbit_eV": 0.33, "magnetic_order": "antiferromagnetic", "kind_of_order_is_decided_in_this_method": false}, "notes_on_the_results": {"notes": ["HSE06 can hold up moments and open a false gap in a compound of a 4d or 5d metal that is really a metal, as many ruthenates and molybdates are.", "HSE06 with spin–orbit coupling isn't set up here for magnets. The change that the coupling makes in r²SCAN would leave a gap of 1.43 eV, but what it does to this partly filled shell there needn't hold in HSE06.", "The remaining notes are on the crystal's structure and ground state.", "The magnetic order is undecided, since the states that were compared may fill their orbitals differently.", "In its magnetic order, a distortion strains the crystal by up to 2.9% and shifts atoms by up to 0.10 Å, which is averaged out in the structure that is given.", "The two runs' gaps are 0.33 eV with the coupling and 0.43 eV without it. The gap with the coupling is given as it stands, so its difference from the ground state's own gap includes the change of PAW data. The spins' common axis was held where it started, and another may be lower in energy.", "With spin–orbit coupling, Ir's spin density can point many ways within each atom, and r²SCAN has no unique form for that. The run with it takes the locally collinear form, which follows the spin's direction at each point. The gap and Ir's spin can depend strongly on that choice, and on the code. The projected form, which is the DFT code's default and takes only the spin along one axis, tends to give narrower gaps, and the multicollinear form wider ones. None is known to be the most accurate."]}, "run_times": {"this_property": ["HSE06 single point with band energies (36 atoms, 16 k-points, bands at 7 k-points, spin-polarised): 2.4 min on 32 vCPUs (AMD EPYC)."]}}